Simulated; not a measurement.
{"formula": "CdZnGe2P4", "space_group": "I-4", "property": "self-trapping of a carrier as a small polaron", "of": {"carrier": "electron"}, "method": {"name": "r²SCAN supercell at one k-point, searched from several distortions in PBEsol, with the carrier's self-interaction avoided by taking its energy from an orbital of the distorted, neutral cell and its forces from a run with a twentieth of it", "program": "VASP 6.6.1, with our DFT code for the permittivities", "known_error": "In 34 cases in oxides and halides, of which only three were free holes, it agreed with measurement on whether a carrier traps itself."}, "notes": ["A starting distortion around a single atom was calculated for Ge and Zn, and for no other element.", "Only a few of the crystal's bonds and sites were distorted, so a trap elsewhere isn't ruled out.", "The remaining notes are on the crystal's structure and ground state.", "The gap in r²SCAN is typically 20 to 30% too narrow, by our tests."], "values": {"trapping_energy_eV": 0.0}, "structure": {"cell": {"a": 5.594, "c": 10.817}, "sites": [["Cd", "2a", 0, 0, 0], ["Zn", "2c", 0, 0.5, 0.25], ["Ge", "2b", 0, 0, 0.5], ["Ge", "2d", 0, 0.5, 0.75], ["P", "8g", 0.2311, 0.2379, 0.6302]], "relaxed_in": "r²SCAN", "starting_structure": "a calculated one from the Open Quantum Materials Database"}, "ground_state": {"method": "r²SCAN", "program": "our DFT code", "energy_above_hull_meV_per_atom": 12, "magnetic_order": "none"}, "notes_on_the_results": {"notes": ["The supercell has 48 atoms, and its images lie 10.4 Å apart. In that cell, at one mean-value k-point, away from Γ, VASP relaxed four starting distortions with PBEsol, in which none bound the electron, and then the likeliest of them with r²SCAN. In r²SCAN, at that k-point, the undistorted cell's lowest empty orbital is 42% on P, 38% on Ge and 18% on Zn, counting only what lies within spheres about the atoms, which would miss much of it if it is s-like.", "No self-trapped electron was found. From the likeliest starting structure it spread too far to count as localised in both functionals, even when the forces that it exerts on the atoms were artificially increased. So the trapping energy is given as 0. A large polaron, wider than the cell, isn't ruled out."]}, "run_times": {"this_property": ["Our DFT code, r²SCAN single point (8 atoms, 4×4×4 k-mesh): 5 s on 4 vCPUs (Intel Xeon 6975P-C).", "Our DFT code, r²SCAN DFPT Γ-point phonons, permittivity and Born charges with their ground state (8 atoms, 128 k-points, 9×9×9 k-mesh for the density and further k-points of its own for the field's response): 1.7 min on 16 vCPUs (AMD EPYC).", "pydefect, finite-size charge corrections, 2 runs: 3 s each on 4 vCPUs (AMD EPYC)."]}}